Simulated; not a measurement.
{"reaction": "[Sb(OH)₅(H₂O)] + 2 H⁺ + 2 e⁻ ⇌ [Sb(OH)₃] + 3 H₂O", "what": "Reduction of Sb(V) with only water's ligands, at a net charge of 0, to Sb(III), with a proton for each electron", "about": "An equilibrium in water at 25 °C and infinite dilution, of the sort that decides what wet etches, cleans and polishes dissolve and keep in solution. A complex here has one central atom, and is given in its lowest form found, with whatever number of bound waters that has. Ions and ligands are crossed to fill series, so many of these species would really precipitate, polymerise or react further, or form too slowly to be seen, and none of that is considered.", "series": ["Reduction of M(V) with only water's ligands, at a net charge of 0, to M(III), with a proton for each electron", "Reduction of Sb(V) with only water's ligands, at a net charge of q, to Sb(III), with a proton for each electron"], "method": {"solvent": "There are two models of the water, both inside a continuum. The fuller one gives each solute 12 explicit outer waters, beyond any that are bound to its centre. The other has no outer waters. The continuum has no hydrogen bonds, and hydrates small or highly charged ions too weakly, so without outer waters a reaction that neutralises charge is often too favourable by many powers of ten.", "structures": "The learned potential OrbMol-v2, with a cheap continuum and corrections from DFT, searched the number of bound waters, the donors, the protons' places, the shape and the conformation. The lowest forms were then relaxed in B3LYP-D4 by PySCF, in C-PCM water with SMD's radii, with def2-SVP on H to F, def2-TZVP on heavier atoms (less the main groups' f functions), and diffuse functions on N, chalcogens and halogens. They were ranked by their free energy in ωB97M-V, the main method, less 8 kJ/mol for each bound water, which is our estimate of its gain from outer waters. The lowest was given outer waters, as were any close second and any likely form with one or two more bound waters, which may last only among outer ones. The lowest of those was then taken, by that method and the potential's vibrations, or by DFT's own where those were in doubt. It's used in every method. The model with no outer waters uses the form from which that cluster was begun, which needn't be its own lowest. Except under its clusters, a species is described below as it is with no outer waters.", "outer_waters": "The learned potential searched about 250 arrangements of the outer waters on that form, and B3LYP-D4 relaxed the whole of the likeliest cluster in which the solute keeps its protons and ligands. Its vibrations are from one-sided differences of DFT's forces, less the potential's estimate of their anharmonic error. A solute X has the chemical potential of X(H₂O)₁₂, less that of (H₂O)₁₂ at a twelfth of the liquid's concentration. One minimum so stands for the liquid's many arrangements. Bound waters may come off as it relaxes, which leaves more than 12 outer ones, and those further ones are subtracted at water's own chemical potential. The solute's conformation isn't searched again among the waters, so it may keep an inner hydrogen bond that they would really open. A free ligand, or an ion with only water's ligands, usually has the mean of two or three independent searches. Any CCSD(T) value with outer waters is ωB97M-V's, plus what CCSD(T) changes in the reaction without them, in which each proton is for this counted as H₃O⁺ less H₂O. There is none if a species has another form among the waters.", "free_energies": "All methods share the terms for nuclear motion: a rigid rotor with B3LYP-D4's unscaled harmonic vibrations, from differences of its forces, with Grimme's free-rotor entropy for modes under about 100 cm⁻¹. Small imaginary wavenumbers, which waters' nearly free turns often give, count as real. The terms include the spin's multiplicity and the symmetry number, which for a complex and its clusters is that of its donors on the nearest ideal polyhedron, halved if it's chiral and its ligand isn't. A linear complex has the whole molecule's, if that is larger. Other forms, conformers and orbital degeneracy aren't counted. Solutes are at 1 mol/L, and water is the pure liquid.", "energies": "Final energies are single points by PySCF, in the def2-TZVPD basis with density fitting, in SMD's continuum of water at 25 °C, with SMD18's radii for Br and I and at least 2 Å for each metal. Elements past Kr have def2's scalar-relativistic core potentials, and there is no other relativity, no spin–orbit coupling and no counterpoise correction. The second continuum is C-PCM, with 1.2 times the van der Waals radii (1.32 Å for H, and at least 2.4 Å for metals) and no surface tensions. The values in a vacuum are on the same structures. There most ions with two or more negative charges don't bind their last electrons, which only the basis holds in. CCSD(T) is a composite estimate of its basis limit in a vacuum, with ωB97M-V's solvation energy added: Hartree–Fock in quadruple zeta, MP2's correlation extrapolated from triple and quadruple zeta (both by PySCF), and Psi4's DLPNO-CCSD(T) less its local MP2 in triple zeta, with its normal cut-offs, but for a tight one on pairs and looser ones on triples. The bases are jun-cc-pV(n+d)Z for H, B to F and Al to Cl, cc-pwCVnZ for the d block, and aug-cc-pwCVnZ less its highest diffuse shell for the heavier p block, with core potentials from Cu on. The d block's outer cores and the heavier p block's d shells are correlated, and other cores are frozen. On 14 small reactions of ours, the local approximation was 0.014 eV (0.6% of their mean size) from canonical CCSD(T) on average, and at most 0.04 eV (3%), and bound every complex a little too weakly.", "water": "With outer waters, a water molecule's chemical potential is the step from (H₂O)₁₂ to (H₂O)₁₃, by the means of about 16 searches of each. Without them, it's that of one molecule in the continuum, at 55.34 mol/L.", "electrons": "The electron is at the standard hydrogen electrode, with H₂ gas at 1 bar calculated in the same method.", "properties": "Charges, spins and Wiberg's bond orders are of ωB97M-V's orbitals in SMD, in intrinsic atomic orbitals that are built on the free atoms' Hartree–Fock orbitals. The frontier levels are that calculation's too, where the lowest empty one is often a diffuse state, and the dipole is about the centre of mass.", "tests": "Of 464 species that were searched again with twice the starts, 13 came out over 14 kJ/mol lower with outer waters, which is 2.5 powers of ten in a constant, and 13 as much higher. The largest fall was 25 kJ/mol. Of 925 searches of outer waters on ions that had several, 1 ended over 25 kJ/mol above their middle one, or the lower of two. Such a stray is left out, but wouldn't be noticed in a complex with a ligand, which nearly always has only one. In 189 reactions with no outer waters, ωB97M-V/def2-QZVPPD was 2.9 kJ/mol from the main method on average (4.2% of their free energies' mean size). In 189 reactions with no outer waters, ωB97M-V by Psi4 was 0.9 kJ/mol from the main method on average (1.3% of their free energies' mean size).", "runs": "The runs below include those on rival forms, whose warnings needn't apply to the forms that are used."}, "results": [{"model": "with 12 outer waters", "equation": "[Sb(OH)₅(H₂O)] + 2 H⁺ + 2 e⁻ ⇌ [Sb(OH)₃] + 3 H₂O", "known_error": "Against 76 potentials that were measured, or follow from measured constants, ωB97M-V's values with 12 outer waters were 0.20 V off on average (34% of their mean size), with a mean error of +0.12. The other methods' average misses were: PBE0-D3(BJ) 0.19, r²SCAN-D4 0.31, CCSD(T) 0.08 (on 12). Between like-charged cases that differ only in the ion or the ligand, the 104 changes were off by 35% of their measured mean size, and 96% of the 83 of 0.2 V or more had the right sign. Within one oxidation state, the 46 changes were off by 14% of their measured mean size, and 100% of the 35 of 0.2 V or more had the right sign. The check of ωB97M-V, whose marks were 0.3 V, 50% and 85%, was passed. For the 4 with this case's charges, the mean error was +0.08. For the 2 with this ion, the mean error was +0.01. For the 47 with only water's ligands, the mean error was +0.14, with a standard deviation of 0.27.", "scatter": "Independent searches of one solute's outer waters scatter by about 6 kJ/mol, which here is a standard deviation of about 0.03 in the value.", "standard potential against the hydrogen electrode, in V": {"ωB97M-V": 0.55, "PBE0-D3(BJ)": 0.64, "r²SCAN-D4": 0.47, "CCSD(T)": 0.56}, "agreement": "The 4 methods agree in sign, and span 0.17, or 31% of ωB97M-V's value. They share the structures and the model of the water, whose errors aren't in that spread."}, {"model": "with no outer waters", "equation": "[Sb(OH)₅(H₂O)] + 2 H⁺ + 2 e⁻ ⇌ [Sb(OH)₃] + 3 H₂O", "known_error": "Against 76 potentials that were measured, or follow from measured constants, ωB97M-V's values with no outer waters were 0.47 V off on average (83% of their mean size), with a mean error of +0.43. The other methods' average misses were: PBE0-D3(BJ) 0.36, r²SCAN-D4 0.27, LC-ωPBE-D3(BJ) 0.44, CCSD(T) 0.29 (on 12). Between like-charged cases that differ only in the ion or the ligand, the 104 changes were off by 29% of their measured mean size, and 99% of the 83 of 0.2 V or more had the right sign. Within one oxidation state, the 46 changes were off by 18% of their measured mean size, and 100% of the 35 of 0.2 V or more had the right sign. The check of ωB97M-V, whose marks were 0.3 V, 50% and 85%, was missed. For the 4 with this case's charges, the mean error was +0.25. For the 2 with this ion, the mean error was +0.18. For the 47 with only water's ligands, the mean error was +0.43, with a standard deviation of 0.37.", "standard potential against the hydrogen electrode, in V": {"ωB97M-V": 0.81, "PBE0-D3(BJ)": 0.84, "r²SCAN-D4": 0.68, "LC-ωPBE-D3(BJ)": 0.75, "CCSD(T)": 0.82}, "agreement": "The 5 methods agree in sign, and span 0.16, or 20% of ωB97M-V's value. They share the structures and the model of the water, whose errors aren't in that spread.", "in_another_continuum": {"ωB97M-V in C-PCM": 0.74}}], "change_per_unit_of_pH_V": -0.059, "free_energy's_parts_kJ_per_mol, with H₂ as the reductant": {"ωB97M-V energy in a vacuum": -45.3, "ωB97M-V SMD solvation": -69.5, "B3LYP-D4 nuclear motion, with spin and symmetry": -41.9, "total with no outer waters": -156.6, "ωB97M-V change to the model with outer waters": 50.7, "total with 12 outer waters": -105.9}, "species": [{"species": "[Sb(OH)₅(H₂O)]", "spin": "singlet", "coordination_number": 6, "shape": "octahedral", "opposite_each_other": ["H₂O and OH", "OH and OH", "OH and OH"], "bonds_to_the_centre": [{"donor": "OH", "B3LYP-D4_lengths_Å": [1.984, 1.986, 1.986, 1.994, 2.001], "ωB97M-V_bond_orders": [0.62, 0.62, 0.62, 0.61, 0.6]}, {"donor": "H₂O", "B3LYP-D4_lengths_Å": [2.286], "ωB97M-V_bond_orders": [0.26]}], "ωB97M-V_charges_e": {"Sb": 2.41, "H₂O": 0.19, "OH, on average": -0.52}, "most_positive_proton": {"on": "O", "ωB97M-V_charge_e": 0.445, "B3LYP-D4_bond_length_Å": 0.975}, "ωB97M-V_levels_eV": {"highest filled": -11.214, "lowest empty": 0.077}, "ωB97M-V_dipole_D": 5.34, "ωB97M-V_SMD_solvation_energy_kJ_per_mol": -135.6, "CCSD_T1_diagnostic": 0.0142, "B3LYP-D4_zero_point_energy_kJ_per_mol": 239.3, "symmetry_number": 4, "searched": {"relaxations by the learned potential": 264, "constitutions ranked by DFT": 9, "forms that DFT began to relax": 6}, "other_forms": [{"form": "[Sb(OH)₅]", "spin": "singlet", "shape": "trigonal bipyramidal", "donors": {"OH": 5}, "free_energy_above_it_with_no_outer_waters_kJ_per_mol": {"ωB97M-V": 14.2, "PBE0-D3(BJ)": 10.1, "r²SCAN-D4": 16.6, "LC-ωPBE-D3(BJ)": 11.6}}], "B3LYP-D4_harmonic_wavenumbers_cm⁻¹": "46 103 145 156 159 178 207 209 219 226 232 236 258 267 283 303 517 559 576 587 588 595 727 919 930 948 954 976 1590 3706 3755 3761 3763 3770 3772 3781", "B3LYP-D4_atoms_Å": "Sb 0.000 0.000 0.000; O -0.199 -2.275 0.111; O -1.935 -0.207 0.464; O -0.359 -0.278 -1.941; O 0.565 -0.089 1.901; O 0.034 1.984 -0.020; O 1.920 -0.332 -0.383; H -0.234 -2.594 1.031; H 0.568 -2.720 -0.292; H -2.299 0.666 0.692; H -1.318 -0.271 -2.102; H -0.216 -0.039 2.477; H -0.184 2.317 -0.907; H 2.066 -0.344 -1.343", "its_clusters_with_outer_waters": [{"hydrogen_bonds_given_to_the_outer_waters": 5, "hydrogen_bonds_taken_from_them": 5, "ωB97M-V_charge_on_them_e": 0.07, "B3LYP-D4_bonds_to_the_centre_Å": {"OH": [1.985, 1.998, 2.004, 2.009, 2.014], "H₂O": [2.105]}, "ωB97M-V_chemical_potential_less_that_with_no_outer_waters_kJ_per_mol": -15.8}, {"hydrogen_bonds_given_to_the_outer_waters": 7, "hydrogen_bonds_taken_from_them": 6, "ωB97M-V_charge_on_them_e": 0.08, "B3LYP-D4_bonds_to_the_centre_Å": {"OH": [1.986, 1.989, 2.0, 2.007, 2.017], "H₂O": [2.156]}, "ωB97M-V_chemical_potential_less_that_with_no_outer_waters_kJ_per_mol": -6.0}, {"hydrogen_bonds_given_to_the_outer_waters": 6, "hydrogen_bonds_taken_from_them": 6, "ωB97M-V_charge_on_them_e": 0.09, "B3LYP-D4_bonds_to_the_centre_Å": {"OH": [1.989, 1.991, 1.993, 1.998, 2.018], "H₂O": [2.159]}, "ωB97M-V_chemical_potential_less_that_with_no_outer_waters_kJ_per_mol": -5.0}], "the_first_cluster's_B3LYP-D4_atoms_Å": "Sb 0.000 0.000 0.000; O 0.053 -2.047 0.484; O -1.715 -0.048 1.035; O -0.966 -0.550 -1.680; O 1.076 0.493 1.610; O -0.162 1.951 -0.451; O 1.690 -0.323 -0.991; H 0.283 -2.329 1.438; H 0.460 -2.717 -0.187; H -1.994 0.870 1.274; H -1.907 -0.705 -1.493; H 0.527 0.887 2.328; H -0.589 2.074 -1.315; H 2.173 0.522 -1.201; O -2.353 2.461 2.050; H -1.708 2.275 2.770; H -3.219 2.476 2.486; O 3.779 -1.540 0.235; H 3.568 -1.498 1.195; H 2.979 -1.140 -0.199; O 3.267 1.831 -1.530; H 4.081 1.485 -1.095; H 2.914 2.523 -0.925; O 2.786 -1.173 2.794; H 3.277 -0.719 3.494; H 2.184 -0.490 2.386; O 0.935 -3.766 -1.177; H 0.756 -3.338 -2.051; H 1.915 -3.884 -1.113; O 0.133 -2.355 -3.384; H 0.845 -1.906 -3.864; H -0.264 -1.657 -2.802; O -0.422 1.480 3.753; H -0.001 1.787 4.569; H -0.819 0.599 3.952; O 5.451 0.561 -0.351; H 5.756 0.961 0.478; H 4.918 -0.227 -0.075; O 0.545 -2.757 2.924; H 1.383 -2.269 3.090; H -0.166 -2.202 3.323; O 3.647 -4.016 -0.863; H 3.774 -3.149 -0.397; H 3.852 -4.694 -0.201; O 1.892 3.627 0.094; H 2.103 3.523 1.033; H 1.103 3.046 -0.055; O -1.492 -1.021 3.555; H -1.651 -0.749 2.610; H -2.350 -1.305 3.903"}, {"species": "[Sb(OH)₃]", "spin": "singlet", "coordination_number": 3, "shape": "trigonal pyramidal", "bonds_to_the_centre": [{"donor": "OH", "B3LYP-D4_lengths_Å": [2.009, 2.013, 2.023], "ωB97M-V_bond_orders": [0.71, 0.71, 0.69]}], "ωB97M-V_charges_e": {"Sb": 1.64, "OH, on average": -0.55}, "most_positive_proton": {"on": "O", "ωB97M-V_charge_e": 0.399, "B3LYP-D4_bond_length_Å": 0.972}, "ωB97M-V_levels_eV": {"highest filled": -9.893, "lowest empty": 0.822}, "ωB97M-V_dipole_D": 8.41, "ωB97M-V_SMD_solvation_energy_kJ_per_mol": -112.7, "CCSD_T1_diagnostic": 0.017, "B3LYP-D4_zero_point_energy_kJ_per_mol": 98.9, "B3LYP-D4_symmetric_stretch_of_the_bonds_to_the_centre_cm⁻¹": 568, "symmetry_number": 3, "searched": {"relaxations by the learned potential": 264, "constitutions ranked by DFT": 8, "forms that DFT began to relax": 7}, "other_forms": [{"form": "[Sb(OH)₃(H₂O)]", "spin": "singlet", "shape": "seesaw", "donors": {"OH": 3, "H₂O": 1}, "free_energy_above_it_with_no_outer_waters_kJ_per_mol": {"ωB97M-V": 10.8, "PBE0-D3(BJ)": 11.5, "r²SCAN-D4": 9.5, "LC-ωPBE-D3(BJ)": 12.9}}], "B3LYP-D4_harmonic_wavenumbers_cm⁻¹": "45i 100 147 216 238 249 514 532 568 856 861 902 3764 3768 3773", "B3LYP-D4_atoms_Å": "Sb 0.000 0.000 0.000; O -1.701 -0.962 -0.522; O 1.153 -1.238 -1.092; O -0.089 1.120 -1.665; H -2.179 -1.275 0.265; H 1.611 -1.881 -0.525; H -0.433 2.009 -1.473", "forms_compared_with_outer_waters": {"about": "Each is from its own search, and as DFT left it. Their free energies are by ωB97M-V and the learned potential's vibrations, and are unsure by about 10 kJ/mol. ", "forms": [{"form": "[Sb(OH)₃]", "spin": "singlet", "shape": "trigonal pyramidal", "donors": {"OH": 3}, "free_energy_kJ_per_mol": 0}, {"form": "[Sb(OH)₃(H₂O)]", "spin": "singlet", "shape": "seesaw", "donors": {"OH": 3, "H₂O": 1}, "free_energy_kJ_per_mol": 4}]}, "its_clusters_with_outer_waters": [{"hydrogen_bonds_given_to_the_outer_waters": 3, "hydrogen_bonds_taken_from_them": 4, "ωB97M-V_charge_on_them_e": -0.1, "B3LYP-D4_bonds_to_the_centre_Å": {"OH": [2.003, 2.014, 2.031]}, "ωB97M-V_chemical_potential_less_that_with_no_outer_waters_kJ_per_mol": 12.0}, {"hydrogen_bonds_given_to_the_outer_waters": 3, "hydrogen_bonds_taken_from_them": 4, "ωB97M-V_charge_on_them_e": -0.09, "B3LYP-D4_bonds_to_the_centre_Å": {"OH": [2.003, 2.004, 2.029]}, "ωB97M-V_chemical_potential_less_that_with_no_outer_waters_kJ_per_mol": 17.4}], "the_first_cluster's_B3LYP-D4_atoms_Å": "Sb 0.000 0.000 0.000; O -1.992 -0.285 -0.081; O 0.143 -1.113 -1.659; O 0.009 1.722 -1.078; H -2.439 0.235 0.637; H 1.060 -1.063 -2.035; H 0.138 2.514 -0.485; O 1.612 1.837 -3.265; H 1.041 1.796 -2.454; H 0.996 1.589 -4.003; O -1.482 -0.748 -3.841; H -0.886 -0.891 -3.064; H -2.314 -0.435 -3.426; O -0.220 1.265 -5.220; H -0.733 0.560 -4.751; H -0.718 2.101 -5.066; O -2.700 3.685 0.382; H -3.325 4.425 0.430; H -2.679 3.403 -0.570; O 0.098 3.919 0.511; H -0.881 3.981 0.556; H 0.377 4.645 -0.098; O 0.957 5.851 -1.262; H 1.055 5.398 -2.136; H 0.284 6.533 -1.408; O -1.377 3.730 -4.533; H -0.512 4.113 -4.272; H -1.766 3.409 -3.685; O -3.524 0.236 -2.221; H -3.006 -0.018 -1.407; H -4.435 -0.056 -2.068; O -2.302 2.708 -2.125; H -1.454 2.302 -1.808; H -2.894 1.931 -2.247; O 2.600 -0.700 -2.846; H 3.356 -0.683 -2.239; H 2.382 0.250 -3.016; O 1.205 4.515 -3.648; H 1.834 4.890 -4.284; H 1.482 3.570 -3.520; O -3.155 1.361 1.783; H -3.069 2.229 1.318; H -4.107 1.229 1.902"}], "run_times": ["a search by a learned potential (OrbMol-v2, with a cheap continuum), with single points by B3LYP-D4 in C-PCM water in PySCF, 3 runs (3 to 14 atoms): 18 to 96 s each on 8 vCPUs (AMD EPYC).", "relaxation of the likeliest forms by B3LYP-D4 in C-PCM water, in PySCF (14 atoms): 419 s on 8 vCPUs (AMD EPYC).", "a search by a learned potential (OrbMol-v2, with a cheap continuum), with single points and forces by B3LYP-D4 in C-PCM water in PySCF, 2 runs (13 to 14 atoms): 97 to 109 s each on 8 vCPUs (AMD EPYC, Intel Xeon).", "relaxation of the likeliest forms by B3LYP-D4 in C-PCM water, in PySCF, 3 runs (3 to 13 atoms): 17 to 179 s each on 4 vCPUs (AMD EPYC, Intel Xeon).", "vibrations by B3LYP-D4 in C-PCM water, in PySCF, 5 runs (2 to 11 atoms): 5 to 183 s each on 4 vCPUs (AMD EPYC).", "def2-TZVPD single points in PySCF, in four functionals in SMD water, and in ωB97M-V also in C-PCM and a vacuum, 10 runs (2 to 14 atoms): 5 to 223 s each on 4 vCPUs (AMD EPYC).", "vibrations by B3LYP-D4 in C-PCM water, in PySCF (14 atoms): 162 s on 16 vCPUs (AMD EPYC).", "a search of outer waters by a learned potential (OrbMol-v2, with a cheap continuum), 7 runs (43 to 50 atoms): 504 to 964 s each on 32 vCPUs (AMD EPYC, Intel Xeon).", "relaxation with outer waters by B3LYP-D4 in C-PCM water, in PySCF, 7 runs (43 to 50 atoms): 337 to 593 s each on 16 vCPUs (AMD EPYC, Intel Xeon).", "vibrations with outer waters by B3LYP-D4 in C-PCM water, in PySCF, 8 runs (43 to 50 atoms): 1,373 to 1,973 s each on 32 vCPUs (AMD EPYC, Intel Xeon).", "def2-TZVPD single points in PySCF, in three functionals in SMD water, 7 runs (43 to 50 atoms): 534 to 1,240 s each on 16 vCPUs (AMD EPYC, Intel Xeon).", "a search for forms with more bound waters by a learned potential (OrbMol-v2, with a cheap continuum), with single points by B3LYP-D4 in C-PCM water in PySCF (13 atoms): 38 s on 8 vCPUs (AMD EPYC).", "relaxation by B3LYP-D4 in C-PCM water, in PySCF (2 atoms): 17 s on 4 vCPUs (AMD EPYC)."]}